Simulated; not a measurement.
{"formula": "Cs2Mo5O16", "space_group": "C2/c", "property": "effective masses", "method": {"name": "r²SCAN without spin–orbit coupling or phonons, as the bare bands' conductivity masses, averaged over each edge's carriers at 300 K", "program": "The DFT code and BoltzTraP2 26.3.1"}, "notes": ["A carrier's mass is the harmonic mean over directions.", "The distance to the next band is the least at one k-point, among the states within 0.1 eV of the edge.", "A density-of-states mass gives the effective density of states at 300 K, and can lie under the conductivity mass where a band isn't parabolic.", "Values are capped at 50 mₑ. A heavier mass is only rough, and the interpolation's noise can make it far too light.", "Coordinates of k are in the reciprocal axes of the conventional cell.", "The remaining notes are on the crystal's structure and ground state.", "In a wide-gap oxide of Ti, V, Nb, Ta, Mo or W, the gap in r²SCAN is typically 0 to 15% below the measured edge of absorption, by our tests."], "caution": "Some of these results are doubtful; see the notes after them.", "structure": {"cell": {"a": 21.689, "b": 5.542, "c": 14.365, "beta": 122.17}, "sites": [["Cs", "8f", 0.2206, 0.1593, 0.3351], ["Mo", "4e", 0, 0.1373, 0.25], ["Mo", "8f", 0.062, 0.3303, 0.6086], ["Mo", "8f", 0.1083, 0.2154, 0.9642], ["O", "8f", 0.0096, 0.1802, 0.6598], ["O", "8f", 0.0287, 0.3271, 0.1857], ["O", "8f", 0.0565, 0.3935, 0.02], ["O", "8f", 0.071, 0.1046, 0.5351], ["O", "8f", 0.0964, 0.0357, 0.3653], ["O", "8f", 0.1341, 0.4515, 0.9171], ["O", "8f", 0.149, 0.3639, 0.7199], ["O", "8f", 0.1884, 0.146, 0.0852]], "relaxed_in": "r²SCAN", "starting_structure": "a measured one from the Crystallography Open Database"}, "values": {"electron_mass_mₑ": 9.2, "electron_masses_by_direction_mₑ": {"at 2° from c": 5.2, "along b": 8.1, "at 2° from the normal to the bc plane": "over 50"}, "electron_density_of_states_mass_mₑ": 7.7, "effective_density_of_conduction_states_at_300_K_per_cm3": 5.4e+20, "conduction_bottom_at": "near k = (0.44, 0, 0)", "distance_to_the_next_conduction_band_eV": 0.0, "hole_mass_mₑ": 5.8, "hole_masses_by_direction_mₑ": {"along b": 2.0, "at 3° from c": "over 50", "at 3° from the normal to the bc plane": "over 50"}, "hole_density_of_states_mass_mₑ": 9.6, "effective_density_of_valence_states_at_300_K_per_cm3": 7.5e+20, "valence_top_at": "zone-boundary point k = (0, 0, 0.5)", "distance_to_the_next_valence_band_eV": 0.0}, "ground_state": {"method": "r²SCAN", "program": "dft", "energy_above_hull_meV_per_atom": 0, "magnetic_order": "none"}, "notes_on_the_results": {"notes": ["Electrons, whose edge lies at a point near k = (0.44, 0, 0): 5.15 mₑ at 2° from c, 8.09 along b and 110 at 2° from the normal to the bc plane, with a harmonic mean of 9.17. Their density-of-states mass, with all bands and valleys, is 7.73 mₑ. At the edge's own wavevector, the next band lies 0.07 eV higher. Among the states within 0.1 eV of the edge, that vertical distance falls to zero.", "The valence band comes within 0.02 eV of its top at a point near k = (0.44, 0, 0) too.", "Holes, whose edge lies at the zone-boundary point k = (0, 0, 0.5): 2.02 mₑ along b, 54 at 3° from c and 490 at 3° from the normal to the bc plane, with a harmonic mean of 5.81. Their band comes within 0.02 eV of that edge at a point near k = (0.44, 0, 0), where the gap counts as direct. Their density-of-states mass, with all bands and valleys, is 9.62 mₑ. Two bands meet at the edge, to within 5 meV."], "on_the_method": {"known_error": "We have no test on bands as narrow as its electrons' and holes', whose masses depend strongly on the functional, and whose real carriers often hop as small polarons."}}, "run_times": {"this_property": ["r²SCAN single point with band energies, 7 runs (46 atoms, 24 k-points): from 10 s (bands at 2 k-points) to 2.0 min (bands at 320 k-points) on 16 vCPUs (AMD EPYC), summing to 6.9 min.", "BoltzTraP2, band interpolation and Boltzmann transport (46 atoms, 18 bands, 291 irreducible k-points): 13 s on 4 vCPUs (AMD EPYC).", "Together these used 1.9 vCPU-hours."]}}